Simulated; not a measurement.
{"formula": "CuFe2S3", "space_group": "Pnma", "property": "relaxed structure and ground state", "method": {"name": "BLYP", "program": "dft", "in_general": "The crystal is relaxed with density functional theory in a plane-wave PAW code, using BLYP, a GGA functional, with spin. DFT starts from a learned potential's guess (PET-MAD or PET-OMat) where that lies near the starting structure, and from the starting structure too where the guess goes far. A few collinear magnetic orders are tried wherever a moment survives, and the relaxation keeps the starting symmetry unless such an order lowers it. All this is at 0 K, for perfectly ordered crystals, without zero-point energy, spin–orbit coupling, a Hubbard U or long-range dispersion forces."}, "values": {"volume_Å3_per_atom": 19.38, "density_g_per_cm3": 3.88, "formation_energy_eV_per_atom": -0.474, "band_gap_eV": 0.31, "least_direct_gap_eV": 0.33, "magnetic_order": "antiferromagnetic", "net_spin_moment_μB_per_formula_unit": 0.0, "largest_atomic_spin_moment_μB": 2.86}, "structure": {"cell": {"a": 6.377, "b": 11.222, "c": 6.499}, "sites": [["Cu", "4c", 0.127, 0.25, 0.08], ["Fe", "8d", 0.1379, 0.0853, 0.5811], ["S", "4c", 0.2596, 0.25, 0.4148], ["S", "8d", 0.2235, 0.5845, 0.402]], "relaxed_in": "BLYP", "starting_structure": "a measured one from the Crystallography Open Database", "before_relaxation": {"space_group": "Pnma", "cell": {"a": 6.22, "b": 11.1, "c": 6.46}, "sites": [["Cu", "4c", 0.1227, 0.25, 0.0836], ["Fe", "8d", 0.1366, 0.0871, 0.5852], ["S", "4c", 0.2577, 0.25, 0.4143], ["S", "8d", 0.233, 0.5846, 0.4116]]}}, "measured": ["Measured at an unlisted temperature: a = 6.220 Å, b = 11.100 Å and c = 6.460 Å (McCammon et al., American Mineralogist 77, 937, 1992; COD 9001495). The relaxed volume is 4.3% larger. In the measured cell, the relaxed fractional coordinates put every atom within 0.09 Å of its measured place."], "notes_on_the_results": {"notes": ["Relaxed CuFe₂S₃: space group Pnma, 24 atoms in the primitive cell, 19.38 Å³ per atom, 3.88 g/cm³", "Neighbours: Cu has 4 S (1 at 2.33, 1 at 2.34 and 2 at 2.39 Å) [CuS₄ tetrahedron, angles 102 to 114°]. Fe has 4 S at 2.27 to 2.31 Å and 1 Fe at 2.81 Å [FeS₄ tetrahedron, angles 105 to 112°]. S1 has 2 Fe at 2.28 Å and 2 Cu at 2.33 and 2.34 Å. S2 has 3 Fe (1 at 2.27, 1 at 2.30 and 1 at 2.31 Å) and 1 Cu at 2.39 Å. The shortest Cu–Fe distance is 3.73 Å and Cu–Cu 3.88 Å.", "Formation energy: −0.474 eV per atom, from fcc Cu (space group Fm-3m), ferromagnetic bcc Fe (space group Im-3m) and orthorhombic S₈ (space group Fddd).", "Magnetism: antiferromagnetic, with no net moment. Spins are parallel out to 2.81 Å, and opposed in all of the Fe–Fe pairs at 3.70 Å and in all at 3.87 Å. The moments within atomic spheres, whose radii are about 0.4 of each atom's shortest bond and so grow with it, are Fe ±2.86 μB.", "This is the lowest state found from 50 collinear starts. On one structure close to the final one, rougher runs with fewer k-points give the states these energies in meV per Fe, by the share of Fe–Fe pairs that are opposed: this order (none at 2.81 Å, all at 3.70 Å and all at 3.87 Å), −435; none at 2.81 Å, none at 3.70 Å and all at 3.87 Å, −334; all at 2.81 Å, all at 3.70 Å and none at 3.87 Å, −308; all at 2.81 Å, all at 3.70 Å and half at 3.87 Å, −301; parallel, 0. With each relaxed and with the full k-points, this state lies 397 meV per Fe below parallel spins. The list leaves out further states, from −287 up. In the list, the states at −308, −301 and 0 are metals.", "Band gap (BLYP): 0.31 eV, indirect, from the zone-boundary point k = (0, 0.5, 0.5) to a point near k = (0.33, 0.08, 0.13). The least direct gap is 0.33 eV, at the zone-boundary point k = (0, 0.5, 0.5). Here k is in the reciprocal axes of the conventional cell."]}, "run_times": {"this_calculation": ["BLYP single point, 8 runs (24 atoms): from 18 s (72 k-points, light settings) to 49 s (72 k-points, spin-polarised, light settings) on 4 vCPUs (AMD EPYC), summing to 4.8 min.", "BLYP single point, 38 runs (spin-polarised): from 11 s to 89 s (both of those: 24 atoms, 72 k-points, light settings) on 16 vCPUs, summing to 22 min.", "BLYP relaxation, 4 runs (24 atoms, 90 k-points, spin-polarised): from 38 s (7 steps) to 48 s (6 steps) on 16 vCPUs, summing to 2.9 min.", "BLYP single point, 9 runs (24 atoms, 72 k-points, spin-polarised, light settings): 5.1 to 16 min each on 16 vCPUs, summing to 82 min.", "BLYP single point with band energies, 3 runs (24 atoms, 90 k-points, spin-polarised): from 35 s (bands at 15 k-points) to 64 s (bands at 119 k-points) on 16 vCPUs, summing to 2.3 min.", "Together these used 30 vCPU-hours."]}}